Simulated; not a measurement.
{"material": "amorphous W₃₈Mo₃₆B₂₆", "family": "amorphous metals", "design": {"base": "Mo", "second": "B", "second_percent": 26, "third": "W", "third_percent": 38, "fourth": null, "fourth_percent": 0}, "nominal_atomic_percent": {"B": 26.0, "Mo": 36.0, "W": 38.0}, "method": "One cell of this glass, which learned potentials quenched from the melt and DFT then relaxed. One cell's values scatter about the glass's. So fast a quench leaves more disorder than a real glass has, and the composition may really crystallise or unmix. VASP then calculated the cells in r²SCAN at one k-point, without spin. A cell counts as relaxed if no force is over 0.15 eV/Å. For the moduli, our DFT code relaxed the atoms of this cell further, to a tolerance of 0.01 eV/Å, in r²SCAN at one k-point, at VASP's volume and with spin treated as in VASP. No atom moved by more than 0.06 Å. Our DFT code then relaxed the atoms again under each of six strains, at ±1%. A cell gives no moduli if an atom then moves by over 0.15 Å. One k-point is coarse for a metal, so a finer mesh could move the moduli either way. The moduli are Voigt's averages, an upper bound. Neighbours are counted within the mean of their solid-angle shells (but within 0.4 Å of the sum of their covalent radii for a pair of B or P with B, Si, P or Ge), and their means are over the atoms. The mean bond length averages each kind of bond's median. The formation energy is from the elements' crystals and molecules, whose runs had their own cutoff and k-meshes, with no correction.", "check_against_measurements": {"summary": "Against measurements on amorphous metals, this method's mean error, and its root-mean-square error in a change, were: density 3% high and 9% (31 cases); Young's modulus 9% low and 17% (58 cases, and 2 with no value). Over amorphous materials of all sorts, they were 1% high and 2% for 50 bond lengths, and 1% high and 13% for 53 coordination numbers. No formation energy or thermal conductivity was compared. Magnetisations were compared almost only for alloys rich in Fe, Co and Ni. The spins start parallel, so a dilute alloy can keep a moment here and really be no ferromagnet, as Co₄₅Y₅₅ did, with 0.12 T. Moduli for which DFT relaxed the atoms under strain, as here, weren't compared with measurements. In those that were, a learned potential proposed how the atoms shift, which relaxes them less fully, and so gives stiffer values. So this record's method is probably further below measured moduli, on average, than that comparison shows.", "properties": {"density": {"bar": "missed, with an error in a change of 9%, against a bar of 5.5% and 80% for predicting no change", "least_change_taken_as_resolved": "10%"}, "Young's modulus": {"bar": "unchecked", "least_change_taken_as_resolved": "22%"}}}, "atoms_in_the_cell": {"B": 26, "Mo": 36, "W": 38}, "density_g_per_cm3": 13.104, "youngs_modulus_gpa": 220.667, "mean_coordination": 11.86, "mean_bond_length_angstrom": 2.69, "formation_energy_ev_per_atom": 0.093, "bulk_modulus_gpa": 271.433, "shear_modulus_gpa": 80.86, "failures": [], "structure_from_the_learned_potential": {"cubic_cell_side_angstrom": 11.095, "positions_angstrom": {"B": [[0.873, 11.06, 2.104], [11.002, 5.637, 4.525], [1.293, 2.406, 9.574], [5.954, 6.996, 1.405], [3.674, 6.922, 6.781], [3.019, 2.065, 7.885], [8.054, 4.993, 3.076], [1.572, 7.531, 6.904], [5.138, 8.342, 4.171], [6.777, 8.491, 8.305], [1.859, 7.015, 3.819], [8.838, 3.228, 9.251], [5.1, 4.455, 9.052], [7.171, 3.956, 0.593], [10.627, 5.432, 0.932], [5.922, 0.206, 6.526], [4.115, 9.159, 9.927], [9.67, 8.911, 10.047], [8.636, 5.743, 7.594], [6.41, 0.344, 2.983], [3.736, 1.755, 0.949], [3.296, 1.285, 4.146], [4.895, 9.963, 0.031], [3.718, 7.433, 9.813], [3.757, 9.026, 3.12], [8.951, 7.998, 4.381]], "Mo": [[10.236, 9.669, 2.764], [5.813, 9.266, 2.091], [0.104, 7.854, 4.909], [7.336, 4.728, 9.509], [0.793, 3.669, 0.402], [6.609, 4.436, 7.032], [7.356, 9.596, 4.198], [3.516, 3.852, 4.216], [10.299, 5.278, 9.532], [5.42, 8.751, 6.421], [5.822, 0.628, 0.75], [3.874, 6.607, 2.949], [5.315, 3.079, 0.016], [10.052, 3.926, 2.78], [2.985, 8.384, 5.155], [7.475, 1.103, 4.856], [5.386, 6.611, 8.195], [7.966, 10.323, 10.015], [10.938, 5.992, 7.003], [3.046, 3.588, 9.777], [7.625, 1.839, 10.529], [1.522, 8.474, 2.312], [10.348, 1.74, 9.495], [4.929, 2.08, 2.892], [8.217, 11.021, 1.793], [3.79, 4.246, 7.108], [7.601, 2.48, 2.288], [10.676, 10.35, 0.095], [3.237, 3.998, 1.452], [10.296, 1.512, 1.381], [1.929, 6.255, 0.066], [9.315, 3.653, 0.259], [0.928, 9.766, 6.62], [4.935, 2.159, 5.826], [7.803, 10.192, 7.076], [1.834, 1.683, 5.881]], "W": [[5.197, 6.113, 5.253], [3.114, 8.802, 8.069], [5.83, 4.796, 2.28], [8.229, 8.558, 1.082], [1.021, 3.494, 7.768], [6.769, 3.761, 4.577], [9.849, 6.703, 2.78], [7.017, 7.002, 3.471], [3.648, 0.008, 6.859], [2.367, 6.035, 8.507], [9.33, 3.667, 7.206], [1.364, 0.357, 8.53], [8.857, 5.54, 5.187], [3.7, 0.543, 9.938], [1.268, 5.28, 2.642], [4.808, 10.696, 4.409], [2.131, 5.682, 5.506], [7.699, 1.585, 7.814], [9.711, 9.954, 5.359], [1.772, 10.595, 4.179], [0.499, 8.115, 8.967], [10.35, 1.228, 3.935], [1.651, 2.218, 2.876], [7.918, 7.619, 6.462], [10.009, 10.278, 8.321], [1.985, 9.503, 10.702], [10.245, 1.266, 6.595], [1.618, 1.166, 0.228], [10.72, 7.577, 0.409], [8.168, 5.952, 0.813], [5.665, 10.464, 8.745], [3.288, 10.904, 1.928], [4.736, 5.73, 10.966], [3.792, 8.162, 0.908], [5.274, 2.251, 8.511], [8.552, 7.372, 9.19], [0.289, 3.569, 5.062], [6.14, 8.047, 10.437]]}}, "structure_relaxed_by_dft": {"cubic_cell_side_angstrom": 11.075, "positions_angstrom": {"B": [[0.863, 11.002, 2.099], [10.902, 5.607, 4.608], [0.488, 2.811, 9.688], [6.032, 7.032, 1.39], [3.665, 6.914, 6.773], [3.056, 2.15, 7.734], [8.017, 4.974, 3.071], [1.69, 7.52, 6.946], [5.194, 8.394, 4.173], [6.869, 8.55, 8.358], [2.033, 7.088, 3.842], [8.907, 3.032, 9.007], [4.97, 4.503, 9.023], [7.168, 3.829, 0.426], [10.444, 5.234, 1.082], [5.988, 0.162, 6.384], [4.138, 9.235, 9.911], [9.653, 8.598, 10.163], [8.623, 5.701, 7.597], [6.426, 0.417, 2.936], [3.453, 1.936, 0.889], [3.313, 1.268, 4.063], [4.777, 10.06, 0.1], [3.814, 7.484, 9.804], [3.74, 9.133, 3.131], [8.994, 8.011, 4.408]], "Mo": [[10.169, 9.631, 2.845], [5.798, 9.318, 2.111], [0.229, 7.829, 4.915], [7.362, 4.529, 9.374], [0.93, 3.681, 0.699], [6.535, 4.598, 6.955], [7.422, 9.637, 4.193], [3.539, 3.923, 4.197], [10.431, 4.938, 9.383], [5.556, 8.829, 6.428], [5.736, 0.706, 0.743], [3.975, 6.726, 2.925], [5.191, 3.106, 11.02], [9.979, 3.847, 2.847], [3.095, 8.391, 5.155], [7.52, 1.163, 4.773], [5.407, 6.69, 8.194], [7.966, 10.096, 10.064], [10.935, 6.044, 7.026], [2.753, 3.464, 9.739], [7.488, 1.756, 10.28], [1.495, 8.498, 2.292], [9.903, 1.067, 9.552], [4.866, 2.122, 2.808], [8.168, 10.927, 1.697], [3.788, 4.272, 7.036], [7.592, 2.56, 2.197], [10.611, 10.081, 0.227], [3.27, 4.185, 1.549], [10.245, 1.41, 1.505], [2.127, 6.311, 0.111], [9.459, 3.395, 0.061], [1.043, 9.787, 6.724], [4.948, 2.173, 5.808], [7.897, 10.364, 7.161], [1.874, 1.61, 5.807]], "W": [[5.192, 6.149, 5.266], [3.189, 8.828, 8.064], [5.863, 4.787, 2.235], [8.206, 8.372, 1.126], [1.102, 3.575, 7.609], [6.816, 3.718, 4.561], [9.784, 6.624, 2.853], [7.012, 7.044, 3.477], [3.733, 0.06, 6.925], [2.552, 6.005, 8.546], [9.347, 3.692, 6.985], [1.219, 0.905, 8.491], [8.762, 5.581, 5.216], [3.581, 0.584, 9.893], [1.204, 5.454, 2.764], [4.835, 10.729, 4.366], [2.081, 5.691, 5.546], [7.542, 1.835, 7.504], [9.789, 9.894, 5.46], [1.788, 10.561, 4.203], [0.533, 7.816, 9.042], [10.378, 1.18, 3.999], [1.675, 2.19, 2.823], [8.087, 7.726, 6.574], [10.144, 9.862, 8.335], [1.936, 9.503, 10.595], [10.219, 1.229, 6.566], [1.354, 1.143, 0.113], [10.779, 7.336, 0.53], [8.155, 5.747, 0.845], [5.704, 10.59, 8.725], [3.205, 10.949, 1.848], [4.823, 5.754, 10.933], [3.771, 8.218, 0.903], [5.188, 2.305, 8.482], [8.436, 7.139, 9.289], [0.386, 3.537, 4.994], [6.124, 8.125, 10.466]]}}, "run_times": ["tight r²SCAN relaxation in our DFT code, 6 runs (100 atoms): 22 to 42 s each on 16 vCPUs (AMD EPYC).", "r²SCAN relaxations in our DFT code at a strain of each sign, 23 runs (100 atoms): 51 to 137 s each on 16 vCPUs (AMD EPYC, Intel Xeon)."]}